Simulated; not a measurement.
{"formula": "NaMg2(SO3)2(OH)·H2O", "space_group": "P-1", "property": "electronic permittivity and Born charges", "method": {"name": "HSE06 perturbation theory, with the ions held, on the structure from r²SCAN+rVV10", "program": "dft", "known_error": "In our tests of HSE06 on 19 crystals without moments, the electronic permittivity was typically 2% from the measured one, and at worst 35% too low, but no tested crystal was molecular or hydrogen-bonded."}, "notes": ["The indices and the reflectance, at normal incidence, hold well below the gap and above the vibrations, and the polarisability is by Clausius and Mossotti's relation. A single permittivity is a mean over directions, and the single index and the reflectance follow from the mean electronic permittivity. The principal indices are listed lowest first, and the birefringence is their spread.", "Tensors have x along a and y in the plane of a and b, and a Born tensor is that of the atom at its site's listed position, with a row for each direction of the field. An element's sites are numbered in the structure's order.", "The structure's stability wasn't tested in HSE06.", "The remaining notes are on the crystal's structure and ground state.", "The gap in r²SCAN+rVV10 is typically 20 to 30% too narrow, by our tests."], "values": {"electronic_permittivity": 2.48, "refractive_index": 1.57, "principal_refractive_indices": [1.528, 1.59, 1.601], "birefringence": 0.073, "reflectance_below_the_gap": 0.05, "electronic_polarisability_Å3_per_formula_unit": 13.6, "electronic_permittivity_tensor": [[2.56, 0.02, 0.01], [0.02, 2.45, -0.1], [0.01, -0.1, 2.42]], "born_charges_e": [{"site": "Na", "mean": 1.1, "tensor": [[1.08, 0.03, -0.02], [0.01, 1.06, 0.04], [-0.04, 0.06, 1.14]]}, {"site": "Mg1", "mean": 2.13, "tensor": [[2.12, 0.25, 0.31], [0.32, 1.98, -0.2], [-0.17, 0.03, 2.28]]}, {"site": "Mg2", "mean": 2.15, "tensor": [[2.17, -0.24, -0.29], [-0.32, 1.99, -0.19], [0.19, 0.05, 2.29]]}, {"site": "Mg3", "mean": 2.22, "tensor": [[2.38, -0.08, -0.01], [0.04, 2.22, -0.1], [0.04, -0.16, 2.07]]}, {"site": "H1", "mean": 0.66, "tensor": [[0.94, 0.47, -0.04], [0.37, 0.67, 0.04], [-0.08, -0.04, 0.36]]}, {"site": "H2", "mean": 0.49, "tensor": [[0.4, 0.01, 0.01], [0.01, 0.46, 0.11], [-0.01, 0.12, 0.61]]}, {"site": "H3", "mean": 0.67, "tensor": [[0.93, -0.44, 0.07], [-0.36, 0.67, 0.05], [0.09, -0.04, 0.4]]}, {"site": "S1", "mean": 2.25, "tensor": [[2.59, 0.24, 0.13], [0.21, 2.12, -0.61], [0.09, -0.6, 2.05]]}, {"site": "S2", "mean": 2.36, "tensor": [[2.83, 0.02, -0.05], [0, 2.07, -0.73], [0, -0.68, 2.19]]}, {"site": "O1", "mean": -1.43, "tensor": [[-1.77, -0.31, -0.79], [0.03, -0.93, 0.04], [-0.47, -0.22, -1.59]]}, {"site": "O2", "mean": -1.26, "tensor": [[-1.45, -0.02, -0.02], [-0.02, -1.28, -0.23], [-0.02, -0.09, -1.05]]}, {"site": "O3", "mean": -1.42, "tensor": [[-1.47, -0.02, -0.01], [-0.02, -1.35, 0.14], [0.02, 0.07, -1.44]]}, {"site": "O4", "mean": -1.57, "tensor": [[-1.19, 0.07, -0.03], [0.13, -2.23, 0.5], [-0.09, 0.94, -1.3]]}, {"site": "O5", "mean": -1.57, "tensor": [[-2.13, -0.03, -0.9], [0.25, -1.07, 0.08], [-0.59, -0.17, -1.52]]}, {"site": "O6", "mean": -1.57, "tensor": [[-2.11, -0.01, 0.93], [-0.29, -1.08, 0.12], [0.59, -0.17, -1.52]]}, {"site": "O7", "mean": -1.44, "tensor": [[-2.17, 0.07, 0.73], [-0.38, -0.95, 0.32], [0.49, 0.02, -1.21]]}, {"site": "O8", "mean": -1.62, "tensor": [[-1.0, 0, -0.01], [0, -2.37, 0.42], [-0.04, 0.93, -1.48]]}]}, "structure": {"cell": {"a": 6.278, "b": 7.675, "c": 8.815, "alpha": 100.29, "beta": 109.63, "gamma": 112.26}, "sites": [["Na", "2i", 0.0679, 0.178, 0.4141], ["Mg", "1a", 0, 0, 0], ["Mg", "1d", 0.5, 0, 0], ["Mg", "2i", 0.3186, 0.8273, 0.3102], ["H", "2i", 0.0518, 0.5567, 0.7679], ["H", "2i", 0.1167, 0.7133, 0], ["H", "2i", 0.1992, 0.4439, 0.2296], ["S", "2i", 0.2571, 0.2582, 0.7999], ["S", "2i", 0.4359, 0.6964, 0.6534], ["O", "2i", 0.0156, 0.8319, 0.3449], ["O", "2i", 0.0987, 0.5168, 0.2141], ["O", "2i", 0.2138, 0.8542, 0.0722], ["O", "2i", 0.2337, 0.0865, 0.8756], ["O", "2i", 0.2861, 0.2509, 0.2307], ["O", "2i", 0.322, 0.7466, 0.7734], ["O", "2i", 0.4054, 0.2444, 0.6977], ["O", "2i", 0.4698, 0.8596, 0.5711]], "relaxed_in": "r²SCAN+rVV10", "starting_structure": "a calculated one from the Materials Project"}, "ground_state": {"method": "r²SCAN+rVV10", "program": "dft", "energy_above_hull_meV_per_atom": 50, "magnetic_order": "none"}, "notes_on_the_results": {"notes": ["Light that passes straight through the layers has indices of 1.576 and 1.599, which differ by 0.023."]}, "run_times": {"this_property": ["HSE06 single point (32 atoms, 8 k-points): 10 s on 16 vCPUs (AMD EPYC).", "HSE06 DFPT permittivity and Born charges with their ground state (32 atoms, 8 k-points, further k-points of its own for the field's response): 2.0 min on 16 vCPUs (Intel Xeon).", "Together these used 35 vCPU-minutes."]}}